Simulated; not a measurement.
{"formula": "Sr2AuO2Cl", "space_group": "R-3m", "property": "spin–orbit splittings at the band edges", "method": {"name": "r²SCAN with spin–orbit coupling", "program": "dft", "known_error": "In our tests on 11 semiconductors with no atom heavier than tellurium, r²SCAN's split-off energies were typically 5% under the measured ones (in Carrier and Wei, arXiv:cond-mat/0403409), while its gaps are usually too narrow, and its spin splittings have had only one test against measurement (Sakano et al., arXiv:1205.3005)."}, "notes": ["The bands, and so the gap, were made self-consistent with spin–orbit coupling, with no atom moved.", "The crystal has an inversion, which with time reversal keeps every level twofold, so no band's spins are split.", "Coordinates of k are in the reciprocal axes of the conventional cell.", "The remaining notes are on the crystal's structure and ground state.", "In our tests on compounds of Rh, Ir, Pd, Pt or Au with oxygen or a halogen, the gap in r²SCAN was typically 30 to 50% narrower than HSE06's, which may itself be too wide.", "With spin–orbit coupling a gap in r²SCAN is usually too narrow, so it needn't be nearer the real one than the gap without."], "values": {"r²SCAN_gap_without_the_coupling_eV": 2.97, "r²SCAN_gap_with_the_coupling_eV": 2.81, "valence_top_at": "zone-boundary point k = (0.5, 0, 0.5)", "conduction_bottom_at": "zone-boundary point k = (0.5, 0, 0.5)", "valence_spin_splitting_meV": 0, "valence_spin_splitting_coefficient_α_eV_Å": 0, "conduction_spin_splitting_meV": 0, "conduction_spin_splitting_coefficient_α_eV_Å": 0}, "structure": {"cell": {"a": 4.043, "c": 28.173}, "sites": [["Sr", "6c", 0, 0, 0.2417], ["Au", "3a", 0, 0, 0], ["O", "6c", 0, 0, 0.0712], ["Cl", "3b", 0, 0, 0.5]], "relaxed_in": "r²SCAN", "starting_structure": "a guess, made by putting other elements into another crystal's structure, and relaxing or resizing it with learned potentials"}, "ground_state": {"method": "r²SCAN", "program": "dft", "energy_above_hull_meV_per_atom": 0, "magnetic_order": "none"}, "notes_on_the_results": {"notes": ["Without the coupling, neither edge is a threefold level that lies clear of the other bands, so no split-off energy is given."]}, "run_times": {"this_property": ["r²SCAN+SOC single point with band energies (6 atoms, 100 k-points, with a search for the band edges over many further k-points): 9 s on 16 vCPUs (Intel Xeon)."]}}